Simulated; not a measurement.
{"formula": "WMo2S6", "space_group": "P-6m2", "property": "band gap under pressure", "method": {"name": "r²SCAN+rVV10, from cells of slightly less and more volume with the shape and atoms relaxed, at 0 K", "program": "dft", "known_error": "In our tests of r²SCAN on nine mostly stiff crystals without moments, the gap's dE/d ln V was on average 1.0 eV from the measured one and its dE/dP 7 meV per GPa, though a soft crystal's error per GPa can be many times that."}, "notes": ["Its molecules, chains or layers are only weakly bound to one another, so the modulus, and any slope per GPa, is rough.", "The slopes leave out spin–orbit coupling, which can change them."], "caution": "Some of these results are doubtful; see the notes after them.", "structure": {"cell": {"a": 3.171, "c": 19.269}, "sites": [["W", "1a", 0, 0, 0], ["Mo", "2h", "1/3", "2/3", 0.3234], ["S", "2g", 0, 0, 0.2427], ["S", "2g", 0, 0, 0.4042], ["S", "2h", "1/3", "2/3", 0.0811]], "relaxed_in": "r²SCAN+rVV10", "starting_structure": "a calculated one from the Alexandria database"}, "values": {"gap_slope_with_pressure_meV_per_GPa": null, "gap_slope_with_log_volume_eV": null, "least_direct_gap_slope_with_log_volume_eV": -1.13, "hydrostatic_bulk_modulus_GPa": 36.2}, "ground_state": {"method": "r²SCAN+rVV10", "program": "dft", "energy_above_hull_meV_per_atom": 8, "band_gap_eV": 1.05, "band_gap_with_spin_orbit_eV": 1.04, "magnetic_order": "none"}, "notes_on_the_results": {"notes": ["With 2% less and more volume (steps of 0.02 in ln V), and the shape and atoms relaxed, the pressure changes by +0.83 and −0.62 GPa, which is a bulk modulus of 36.2 GPa. Each 1% of volume changes a by 0.10% and c by 0.81%.", "The r²SCAN+rVV10 gap changes by −28 meV when squeezed and by +19 meV when stretched. Those make no single slope. The squeezed side alone gives a dE/d ln V of 1.42 eV and the stretched side 0.93, and neither counts as a result.", "The least direct gap changes by +22 meV when squeezed and by −23 meV when stretched, so its dE/d ln V is −1.13 eV and its dE/dP is 31.2 meV per GPa.", "A small strain leads to a lower energy, so the structure may be unstable, and these results are for it with its symmetry kept.", "The remaining notes are on the crystal's structure and ground state.", "At its size, the gap in r²SCAN+rVV10 is typically 20 to 40% too narrow, by our tests, and can be under half the real one."]}, "run_times": {"this_property": ["r²SCAN+rVV10 relaxation in a fixed cell, 5 runs (9 atoms, 288 k-points): from 8 s (1 step) to 12 s (5 steps) on 16 vCPUs (AMD EPYC), summing to 48 s.", "r²SCAN+rVV10 single point with band energies, 3 runs (9 atoms, 98 k-points, bands at 32 k-points): 11 to 14 s each on 4 vCPUs (AMD EPYC), summing to 37 s.", "Together these used 15 vCPU-minutes."]}}